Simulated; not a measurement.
{"fragment": "SiF3", "formula": "SiF3", "face": "tetragonal MoSi₂(112)", "about": "Part of a network of reactions for the thermal atomic layer deposition of MoSi2 on itself. The slab was cut from the crystal at rev-vdW-DF2's lattice (a = 3.215, c = 7.867 Å), and is 8.3 Å thick, with its lowest 57% of atoms held and Si outermost. In rev-vdW-DF2 it had the lowest surface energy of 19 endings of 9 low-index faces that aren't polar, each in its smallest cell, at chemical potentials midway between those of the film's equilibria with its two neighbouring solids. In rev-vdW-DF2's tests of this slab with Cl, CO and an adatom, a finer k-mesh than the energies' moved an energy of adsorption by up to 0.02 eV (1.8%), a wider cell (where the site was the same) by 0.03 eV (2.3%), and more held layers by 0.09 eV (7.4%), where the percentages are of those energies' mean size. Its outer atoms shift off their symmetric places, in patterns that lie within 0.02 eV a cell of one another. The film is taken to be this form of the crystal, though it may grow in another, or be amorphous.", "method": "Plane-wave PAW DFT. rev-vdW-DF2 made the structures and vibrations, from starts that learned potentials proposed, and r²SCAN+rVV10, optB88-vdW and RPBE are single points on those structures. optB88-vdW is close kin to rev-vdW-DF2, so their agreement shows little, and RPBE has no dispersion, so it binds large fragments too weakly. A star marks what is adsorbed. Each fragment is alone in its cell on a clean face, where a film that grows is crowded and rough. Energies are electronic, with no zero-point energy unless they say so. The slab is Mo24Si60, with its lowest 48 atoms held, in a cell of 1.24 nm² by 25 Å, with a dipole correction. Its k-mesh is 2×2 shifted for structures and 3×3 for energies, which are extrapolated from a Gaussian smearing of 0.2 eV. Each energy had a search for lower electronic states. rev-vdW-DF2's also tested for a magnet, and the other methods have spin only where it found one. Free molecules and solids were relaxed in rev-vdW-DF2 too, in cells and meshes of their own, and each method has one cutoff for them and the slab. Atoms count as bonded within 1.22 times the sum of their covalent radii plus 0.1 Å, and hollows of different stacking aren't told apart. Wavenumbers are with the slab held still, so by the reduced mass the stretch of a bond to one of its atoms is too low, by up to about half where that atom is much the lighter.", "search": "The learned potential PET-MAD relaxed 56 starts, which were made by docking it at random sites. It then tried 32 changes to the lowest. Another learned potential relaxed 96 more starts. DFT relaxed 5 of the proposed structures.", "known_errors": ["Against 9 binding energies of H, O and small molecules on Ru, Rh and Ir, derived from measurements, the mean absolute error was 0.33 eV (29% of the mean size) in rev-vdW-DF2, 0.49 (43%) in r²SCAN+rVV10, 0.33 (29%) in optB88-vdW and 0.29 (25%) in RPBE. In rev-vdW-DF2, all of them were too strong. RPBE's error is mostly that of NH₃ and two alkanes, which it binds too weakly or not at all. In rev-vdW-DF2, 7 differences between them of over 0.2 eV (0.61 on average) were 25% off, and 100% had the right sign. So rev-vdW-DF2 missed our pass mark (0.2 eV and 25%, with differences under 50% off and 85% right in sign). Trends between faces are barely tested. No measured case had a halogen, a precursor or a large ligand, or was on Mo or a compound.", "A random 75 early fragments were searched again, about three times as hard and from another seed. In rev-vdW-DF2 that found a state over 0.1 eV lower (3% of a mean formation energy) in 6 of them, by at most 0.8 eV. The larger ones among them had had about 50 to 65 starts on PET-MAD, where later ones have 112."], "first_starts_that_became_something_else_on_PET-MAD": {"SiF2* + F*": 4}, "formation_energy_eV": {"reaction": "3 HF(g) + SiH4(g) → SiF3* + 3.5 H2(g)", "rev-vdW-DF2": -4.62, "r²SCAN+rVV10": -4.94, "optB88-vdW": -4.82, "RPBE": -3.95, "range": "0.99 eV, 22% of their mean size (0.32 eV without RPBE)", "signs": "agree"}, "in_rev-vdW-DF2": {"bonded": "Si to 1 Si", "bonds_to_the_slab_Å": {"Si2–Si(s)": [2.33]}, "own_bonds_Å": {"F1–Si2": 1.6, "Si2–F3": 1.6, "Si2–F4": 1.6}, "bader_charge_e": -0.31, "bader_charges_e": {"F1": -0.85, "Si2": 2.24, "F3": -0.85, "F4": -0.85}, "work_function_eV": {"clean": 4.58, "with_it": 5.14}, "largest_move_of_a_slab_atom_Å": 0.12, "wavenumbers_cm-1": "16 23 26 146 149 157 293 297 434 788 891 896", "poses_and_their_eV_above_it_on_the_structures_mesh": [["Si to 1 Si", 0.0], ["Si to 1 Mo and 1 Si", 0.37]], "structure_Å": "F1 0.00 0.00 3.14; Si2 0.67 1.27 2.44; F3 -0.14 2.55 2.95; F4 2.14 1.40 3.06; Si(s) 0.73 1.16 0.11"}, "run_times": ["a search for a fragment's poses with the learned potential PET-MAD (88 atoms): 224 s on 16 vCPUs (AMD EPYC).", "relaxations with a learned potential, and not DFT (88 atoms): 16 s on one shared H100.", "rev-vdW-DF2 relaxation of a slab, 6 runs (84 to 88 atoms): 23 to 135 s each on 16 vCPUs (AMD EPYC).", "rev-vdW-DF2 single point on a slab, with a search for lower electronic states, 3 runs (84 to 88 atoms): 16 to 186 s each on 16 vCPUs (AMD EPYC).", "r²SCAN+rVV10 single point on a slab, with a search for lower electronic states, 2 runs (84 to 88 atoms): 92 to 95 s each on 16 vCPUs (AMD EPYC).", "optB88-vdW single point on a slab, with a search for lower electronic states, 2 runs (84 to 88 atoms): 29 to 41 s each on 16 vCPUs (AMD EPYC).", "RPBE single point on a slab, with a search for lower electronic states, 2 runs (84 to 88 atoms): 34 to 41 s each on 16 vCPUs (AMD EPYC).", "rev-vdW-DF2 force constants of an adsorbate by finite differences in the DFT code (88 atoms): 211 s on 16 vCPUs (AMD EPYC)."]}